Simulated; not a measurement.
{"formula": "MgMnCo2C", "space_group": "P4/mmm", "property": "magnetocrystalline anisotropy and orbital moments", "method": {"name": "r²SCAN with spin–orbit coupling, in the projected form, by second variation, summed by tetrahedra, without the spins' canting", "program": "dft", "known_error": "On 20 ferromagnetic metals in our tests, given their measured structures and orders, it had the measured easy direction for 16 and the anisotropy constant within a factor of two for 10, but another order can reverse its sign. r²SCAN has no unique form for spins that can tilt. On 60 random magnets with small cells, in the DFT code but with smearing, older PAW data and coarser k-meshes, the spin–orbit part in its multicollinear form, which we trust less, differed from the projected form's by a median of 21%, and had the other sign for 6."}, "notes": ["The anisotropy is for 0 K, and includes the dipolar energy. We haven't tested the orbital moments against measurements.", "The remaining notes are on the crystal's structure and ground state.", "r²SCAN puts the magnetic metals Cr, Fe and Co too low in energy beside many of their compounds, so one that has been made can seem unstable, most of all where that element is among its competing phases.", "r²SCAN can give a metal moments that are too large, or that the real one lacks, and can choose the wrong order."], "caution": "The crystal's structure or ground state is in some doubt; see the notes after the results.", "values": {"anisotropy_constant_MJ_per_m3": -1.15, "anisotropy_energy_meV_per_magnetic_atom": -0.14, "easy_plane_at_right_angles_to": "[0.08 0.08 1]", "direction_is_clear_of_the_k_point_error": true, "orbital_moments_μB": {"spins along [0.08 0.08 1]": {"Mn": 0.014, "Co": 0.044}, "spins along [1 −1 0]": {"Mn": 0.021, "Co": 0.06}}}, "structure": {"cell": {"a": 3.861, "c": 3.918}, "sites": [["Mg", "1a", 0, 0, 0], ["Mn", "1c", 0.5, 0.5, 0], ["Co", "2e", 0, 0.5, 0.5], ["C", "1d", 0.5, 0.5, 0.5]], "relaxed_in": "r²SCAN", "starting_structure": "a calculated one from the Alexandria database"}, "ground_state": {"method": "r²SCAN", "program": "dft", "energy_above_hull_meV_per_atom": 115, "magnetic_order": "antiferromagnetic", "kind_of_order_is_decided_in_this_method": false}, "notes_on_the_results": {"notes": ["In the calculated order, spins are opposed in half of the Co–Co pairs at 2.73 Å and in half of the Co–Mn pairs at 2.75 Å. The real crystal's pattern can be another.", "Spin–orbit coupling is added to the collinear state by second variation. In r²SCAN the spin moments within atomic spheres are Mn ±2.79, Co ±1.30 μB. The magnetic atoms are taken to be those of Mn and Co.", "The spins lie in the plane at right angles to [0.08 0.08 1]. Along [0.08 0.08 1] they cost 0.139 meV per magnetic atom more, so K = −1.15 MJ/m³, to within about 0.01 from the k-points and how they are summed. The order has less symmetry than the crystal, and these directions are for one of its domains.", "In meV per magnetic atom, the energy along [1 −1 0] less that along [0.08 0.08 1] is made of −0.129 from spin–orbit coupling in second variation with smearing, +0.001 from removing the smearing and −0.012 from the dipolar fields between the atoms (without a sample's shape). Half the change in each element's spin–orbit energy is Mg −0.001, Mn −0.140, Co +0.013, C +0.000. That splits what two elements cause together equally between them, and would add up to the first part if second order were exact.", "Orbital moments are means over a site's atoms, projected on orthogonalised (Löwdin) atomic orbitals, in second variation, and positive where parallel to the atom's spin.", "The dipolar part is summed over the spin density of the run without spin–orbit coupling. It leaves out each atom's field on itself, taking an atom to be all the points that lie nearest to it. With touching spheres as the atoms, it would be −0.017 meV per magnetic atom, in place of −0.012.", "In its projected form, r²SCAN sees the spin density only along the direction that is being tested, so a tilt of the spins away from that direction has no exchange field. Symmetry lets the spins cant when they lie along some of these directions. The projected form leaves out the energy of that canting, which can exceed the whole anisotropy, and reverse its sign.", "The finest k-mesh has 2,744 points. The directions' energies are summed on it by tetrahedra, which have no smearing but converge more slowly with the k-mesh. The density, the spin and orbital moments and the elements' shares have a Gaussian smearing of 0.1 eV. The PAW data and the cutoff, of 561 eV, are the defaults of the DFT code.", "The remaining notes are on the crystal's structure and ground state.", "In its magnetic order, a distortion strains the crystal by up to 1.6%, which is averaged out in the structure that is given."]}, "run_times": {"this_property": ["r²SCAN single point (10 atoms, 7×7×7 k-mesh, spin-polarised): 23 s on 4 vCPUs (Intel Xeon).", "NumPy and SciPy, dipolar sum over the spin density: 3 s on 4 vCPUs (Intel Xeon).", "r²SCAN single point with force-theorem magnetic anisotropy, continued from the converged state (10 atoms, 7×7×7 k-mesh, 14×14×14 k-mesh for the non-self-consistent bands, spin-polarised): 5.4 min on 4 vCPUs (Intel Xeon).", "Together these used 23 vCPU-minutes."]}}